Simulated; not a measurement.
{"formula": "Sc2FeSnC", "space_group": "P4/mmm", "property": "Bader charges", "method": {"name": "r²SCAN, with Bader's analysis of the density", "program": "our DFT code", "known_error": "In our tests on over 100 crystals, our DFT code's and VASP's mean charges of an element differed by 0.01 e in the median, and by about 0.3 e at most, in perchlorates, where our DFT code's match a calculation with all the electrons."}, "notes": ["A Bader charge is not an oxidation state: in a salt it's usually smaller, and in an alloy it also counts how the atoms share the space.", "Our own script averages the atoms' charges, and gives any maximum of the density on a bond between two like atoms of a non-metal or metalloid to those atoms.", "Electrons between the atoms, as in an electride, count as an atom's unless the density has a maximum there.", "The values leave out spin–orbit coupling.", "The remaining notes are on the crystal's structure and ground state.", "r²SCAN puts the magnetic metals Cr, Fe and Co too low in energy beside many of their compounds, so one that has been made can seem unstable, most of all where that element is among its competing phases.", "r²SCAN can give a metal moments that are too large, or that the real one lacks, and can choose the wrong order."], "values": {"mean_charges_e": {"Sc": 1.58, "Fe": 0.33, "Sn": -1.52, "C": -1.96}, "mean_basin_volumes_Å3": {"Sc": 10.9, "Fe": 14.7, "Sn": 31.8, "C": 14.4}}, "structure": {"cell": {"a": 4.605, "c": 3.896}, "sites": [["Sc", "2e", 0, 0.5, 0.5], ["Fe", "1a", 0, 0, 0], ["Sn", "1c", 0.5, 0.5, 0], ["C", "1b", 0, 0, 0.5]], "relaxed_in": "r²SCAN", "starting_structure": "a calculated one from the Alexandria database"}, "ground_state": {"method": "r²SCAN", "program": "our DFT code", "energy_above_hull_meV_per_atom": 60, "magnetic_order": "antiferromagnetic"}, "run_times": {"this_property": ["Our DFT code, r²SCAN single point with Bader charges (10 atoms, 512 k-points, spin-polarised): 26 s on 16 vCPUs (AMD EPYC)."]}}